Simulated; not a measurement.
{"formula": "Zr2Ni2Rh", "space_group": "P4/mbm", "property": "plasma frequency and Fermi velocity", "method": {"name": "r²SCAN", "program": "The DFT code and BoltzTraP2 26.3.1", "known_error": "In our tests on 28 metals, its plasma frequencies missed the measured ones by 13% in the median and were mostly too high, most of all in the magnets Fe and FeSn, at 1.7 and 2.6 times the measured."}, "notes": ["BoltzTraP2 interpolated the bands from 2145 irreducible k-points. The sums over the Fermi surface are at 300 K, without spin–orbit coupling. The plasma frequency is Drude's, unscreened. All electrons are taken to have one mean free path λ, which isn't calculated. Correlations that make electrons heavier are left out."], "structure": {"cell": {"a": 6.895, "c": 3.273}, "sites": [["Zr", "4g", 0.1797, 0.6797, 0], ["Ni", "4h", 0.3778, 0.8778, 0.5], ["Rh", "2b", 0, 0, 0.5]], "relaxed_in": "r²SCAN", "starting_structure": "a calculated one from the Alexandria database"}, "values": {"plasma_frequency_eV": 3.8, "rms_fermi_velocity_1e5_m_per_s": 3.3, "resistivity_times_mean_free_path_1e-16_ohm_m2": 11.9, "lowest_plasma_frequency_eV": 3.48, "highest_plasma_frequency_eV": 4.38, "resistivity_times_mean_free_path_along_best_axis_1e-16_ohm_m2": 10.0, "resistivity_times_mean_free_path_along_worst_axis_1e-16_ohm_m2": 13.1}, "ground_state": {"method": "r²SCAN", "program": "dft", "energy_above_hull_meV_per_atom": 67, "magnetic_order": "none"}, "notes_on_the_results": {"notes": ["The plasma frequency is 3.48 eV in the ab plane and 4.38 along c, with a root mean square of 3.80. On their own k-mesh, these sums have 0.79 states per eV and atom at the Fermi level.", "The resistivity times λ is 13.1 × 10⁻¹⁶ Ω m² in the ab plane and 10.0 along c, with a harmonic mean of 11.9."]}, "run_times": {"this_property": ["r²SCAN single point with band energies (10 atoms, 256 k-points, bands at 60 k-points): 29 s on 4 vCPUs (Intel Xeon).", "r²SCAN single point with band energies, 10 runs (10 atoms, 256 k-points): from 7 s (bands at 320 k-points) to 31 s (bands at 715 k-points) on 16 vCPUs, summing to 2.5 min.", "BoltzTraP2, band interpolation and Boltzmann transport, 5 runs (10 atoms, 9 bands): from 4 s (60 irreducible k-points) to 42 s (2,145 irreducible k-points) on 4 vCPUs (AMD EPYC), summing to 65 s.", "Together these used 47 vCPU-minutes."]}}